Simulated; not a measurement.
{"formula": "YBiV2O8", "space_group": "I-4m2", "property": "Seebeck coefficient against doping and temperature", "of": {"carriers": "holes"}, "method": {"name": "Boltzmann equation at a constant relaxation time, on HSE06's bands with spin–orbit coupling, as our own script fitted them to its levels and r²SCAN's", "program": "The DFT code and BoltzTraP2 26.3.1", "known_error": "In our only tests with gaps over 1 eV in r²SCAN, on three oxides and TiCoSb, whose gaps reach 2.2 eV, it fell short of all 14 measured coefficients, typically by a third."}, "notes": ["BoltzTraP2 interpolated the bands from 93 k-points that symmetry leaves distinct, and misses further points near the edges by about 1 meV.", "Each mass is that of one parabolic band with as many holes and the same conductivity or Seebeck coefficient.", "The values without an axis are for grains of all orientations side by side.", "While one sign of carrier conducts, the coefficient depends on how the relaxation time changes with energy, and not on its length. The second set of values has scattering in proportion to the density of states, which in doped crystals missed measurements by more, nearly always falling short, and sometimes had the wrong sign.", "The highest power factor is sought among the dopings of 10¹⁷ to 10²¹ per cm³ that give the coefficient the carriers' own sign, and leave the Fermi level within 0.5 eV of the gap.", "Doping only moves the Fermi level in the static crystal's bands, which is crude at 10²¹ per cm³. Phonon drag and polarons are left out, and whether the crystal can be so doped or so heated isn't calculated."], "values": {"net_doping_per_cm3": [1e+18, 1e+19, 1e+20, 1e+21], "seebeck_coefficient_microvolt_per_K": {"300 K": [577, 381, 198, 64], "600 K": [677, 479, 285, 113], "900 K": [727, 529, 332, 146]}, "seebeck_coefficient_with_scattering_by_density_of_states_microvolt_per_K": {"300 K": [494, 299, 132, 22], "600 K": [603, 406, 215, 55], "900 K": [662, 464, 269, 92]}, "seebeck_coefficient_by_axis_microvolt_per_K": {"a": {"300 K": [578, 382, 198, 62], "600 K": [677, 479, 284, 111], "900 K": [728, 529, 332, 147]}, "c": {"300 K": [576, 380, 197, 65], "600 K": [678, 480, 285, 114], "900 K": [727, 528, 332, 144]}}, "conductivity_over_relaxation_time_1e18_per_ohm_m_s": {"300 K": [0.021, 0.21, 2.1, 17], "600 K": [0.018, 0.18, 1.8, 15], "900 K": [0.015, 0.15, 1.5, 13]}, "conductivity_over_relaxation_time_by_axis_1e18_per_ohm_m_s": {"a": {"300 K": [0.016, 0.16, 1.6, 13], "600 K": [0.014, 0.14, 1.4, 11], "900 K": [0.012, 0.12, 1.1, 9.6]}, "c": {"300 K": [0.031, 0.31, 3.0, 25], "600 K": [0.027, 0.27, 2.6, 22], "900 K": [0.022, 0.22, 2.2, 18]}}, "fermi_level_below_the_valence_band_top_eV": {"300 K": [-0.1, -0.04, 0.03, 0.17], "600 K": [-0.27, -0.15, -0.03, 0.14], "900 K": [-0.47, -0.29, -0.11, 0.11]}, "conductivity_mass_in_electron_masses": {"300 K": [1.3, 1.3, 1.4, 1.6], "600 K": [1.5, 1.5, 1.6, 1.9], "900 K": [1.9, 1.9, 1.9, 2.3]}, "seebeck_mass_in_electron_masses": {"300 K": [1.9, 1.9, 2.0, 2.2], "600 K": [2.1, 2.1, 2.1, 2.1], "900 K": [2.0, 2.0, 2.0, 2.0]}, "highest_power_factor_over_relaxation_time_1e10_W_per_m_K2_s": {"300 K": 9.1, "600 K": 21, "900 K": 28}, "doping_at_that_power_factor_per_cm3": {"300 K": 3e+20, "600 K": 5e+20, "900 K": 7e+20}, "seebeck_coefficient_at_that_power_factor_microvolt_per_K": {"300 K": 130, "600 K": 160, "900 K": 178}, "gap_of_these_bands_eV": 3.87}, "structure": {"cell": {"a": 7.219, "c": 6.362}, "sites": [["Y", "2a", 0, 0, 0], ["Bi", "2c", 0, 0.5, 0.25], ["V", "2b", 0, 0, 0.5], ["V", "2d", 0, 0.5, 0.75], ["O", "8i", 0.1795, 0, 0.6749], ["O", "8i", 0.3148, 0, 0.0816]], "relaxed_in": "r²SCAN", "starting_structure": "a calculated one from the Materials Project"}, "ground_state": {"method": "r²SCAN", "program": "dft", "energy_above_hull_meV_per_atom": 5, "magnetic_order": "none"}, "notes_on_the_results": {"notes": ["The bands are r²SCAN's, corrected by a fit to HSE06's own levels at 38 k-points. Near the edges the fit misses a point that is left out of it by about 3 meV, on average.", "The bands have a gap of 3.87 eV, against a gap of 3.00 eV in r²SCAN with spin–orbit coupling.", "Within 0.3 eV of their top, the valence bands have maxima at the zone-boundary point k = (0.5, 0.5, 0.5) (2 valleys, in one spin–orbit branch) and at the zone-boundary point k = (0.5, 0.5, 0.5) (2 valleys, in one spin–orbit branch, 0.03 eV lower). Here k is in the reciprocal axes of the conventional cell. Valleys with a barrier of under 15 meV between them count as one. Where the coupling parts the spins, a valley that is named for a point may lie beside it.", "The remaining notes are on the crystal's structure and ground state.", "Without spin–orbit coupling, a wide gap in r²SCAN of an oxide of Bi is typically within about 10% of the measured edge of absorption."]}, "run_times": {"this_property": ["r²SCAN+SOC single point with band energies, 2 runs (12 atoms, 4×4×4 k-mesh): 9 s (bands at 30 k-points) and 21 s (bands at 103 k-points) on 16 vCPUs (AMD EPYC).", "r²SCAN+SOC single point with band energies, 3 runs (12 atoms, 4×4×4 k-mesh): from 28 s (bands at 4 k-points) to 31 s (bands at 6 k-points) on 4 vCPUs (Intel Xeon), summing to 89 s.", "Gaussian-process model of a hybrid's correction to the bands, 3 runs: 1 to 2 s each on 4 vCPUs (AMD EPYC), summing to 4 s.", "HSE06+SOC single point with band energies, 2 runs (12 atoms, 3×3×3 k-mesh, light settings): 61 s (bands at 14 k-points) and 64 s (bands at 18 k-points) on 16 vCPUs (AMD EPYC).", "BoltzTraP2, band interpolation and Boltzmann transport (12 atoms, 20 bands, 93 irreducible k-points): 8 s on 4 vCPUs (AMD EPYC).", "BoltzTraP2, band interpolation and search for valleys (12 atoms, 20 bands, 93 irreducible k-points): 3 s on 4 vCPUs (AMD EPYC).", "Together these used 48 vCPU-minutes."]}}